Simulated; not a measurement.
{"formula": "Ba3PdIn", "space_group": "C2/m", "property": "orbital make-up of the electronic states", "method": {"name": "r²SCAN, with Löwdin's projections of the states", "program": "our DFT code", "known_error": "In our tests on 61 crystals, our DFT code and VASP agreed within 0.05 eV on a centre and 1 point on a share nine times in ten, but another choice of orbitals often changes a share by 10 to 60% of itself, and typically moves a centre by 0.1 eV, or by 0.3 for an early metal's d and 0.7 for a metal's p."}, "notes": ["Our DFT code projects the states on free atoms' orbitals, made orthogonal by Löwdin's method, and our own script averages over energy, so counts and shares are approximate.", "A shell's centre is the mean energy of the middle 80% of its filled states, over all its element's atoms, and its marks are the means around their 10% and 90% points. Its count includes its share of the bonds, so a formally empty shell has one too.", "Energies are from the Fermi level, and states are counted down to −12 eV, or −17 for Ba 5p, In 5s and In 5p. A shell may have gaps between its marks, so its centre is a mean and needn't be a level. Weight in a distant band can pull a mark far out, and the centre too.", "Densities of states are of both spins, and are converged to about 5%, except beside narrow peaks and in dips. Those at the Fermi level are averaged over about 0.1 eV, so beside a steep edge they take in its tail.", "The rest of the states lies in shells that aren't named, such as most elements' outer s, or in no orbital, as between the atoms. Most metals' empty p shells aren't projected on, so their neighbours' counts and shares take in part of that weight.", "The empty d shell of Ba is projected on for the shares, and not for the counts.", "The d shell of Ba is wide enough to take in part of the neighbours' states, so its weight at the Fermi level can be too high.", "These states are calculated without spin–orbit coupling, which would split Ba 5p and In 5p.", "The remaining notes are on the crystal's structure and ground state.", "r²SCAN can give a metal moments that are too large, or that the real one lacks, and can choose the wrong order."], "caution": "The crystal's structure or ground state is in some doubt; see the notes after the results.", "structure": {"cell": {"a": 17.763, "b": 4.712, "c": 11.725, "beta": 122.96}, "sites": [["Ba", "4i", 0.0957, 0, 0.4532], ["Ba", "4i", 0.3343, 0, 0.1849], ["Ba", "4i", 0.3637, 0, 0.7918], ["Pd", "4i", 0.2665, 0, 0.4367], ["In", "4i", 0.0614, 0, 0.9257]], "relaxed_in": "r²SCAN", "starting_structure": "a calculated one from the Alexandria database"}, "values": {"filled_shells": {"Ba 5p": {"electrons_per_atom": 6.0, "centre_eV": -14.24, "lower_mark_eV": -14.6, "upper_mark_eV": -13.9}, "Pd 4d": {"electrons_per_atom": 9.7, "centre_eV": -2.6, "lower_mark_eV": -3.2, "upper_mark_eV": -1.9}, "In 5s": {"electrons_per_atom": 1.7, "centre_eV": -4.92, "lower_mark_eV": -5.7, "upper_mark_eV": -3.3}, "In 5p": {"electrons_per_atom": 2.9, "centre_eV": -0.82, "lower_mark_eV": -4.0, "upper_mark_eV": -0.2}}, "states_at_the_fermi_level_per_eV_per_atom": 0.57, "mean_states_per_eV_per_atom_in_ranges_from_the_fermi_level": {"−1.5 to 0 eV": 0.75, "−0.3 to 0 eV": 0.7, "0 to 0.3 eV": 0.67, "0 to 1.5 eV": 1.07}, "shares_at_the_fermi_level_percent": {"Ba 5d": 55, "In 5p": 27, "Pd 4d": 2, "In 5s": 1, "the rest": 15}, "states_at_the_fermi_level_per_eV_per_atom_of_its_element": {"Ba 5d": 0.53, "Pd 4d": 0.057, "In 5s": 0.029, "In 5p": 0.78}}, "ground_state": {"method": "r²SCAN", "program": "our DFT code", "energy_above_hull_meV_per_atom": 78, "magnetic_order": "ferromagnetic", "kind_of_order_is_decided_in_this_method": false}, "notes_on_the_results": {"notes": ["Within 1.5 eV of the Fermi level the density of states, per eV and atom and averaged over about 0.1 eV, is highest (1.46) at +1.05 eV. Within 1.5 eV of the Fermi level it is lowest (0.48) at −1.45 eV.", "The remaining notes are on the crystal's structure and ground state.", "The magnetic order is undecided, since no order with opposed spins was tried."]}, "run_times": {"this_property": ["Our DFT code, r²SCAN single point with density of states, with its SCF unconverged, 2 runs (10 atoms, 8×8×8 k-mesh, 15×15×15 k-mesh for the density of states, spin-polarised): 7.0 to 9.2 min each on 16 vCPUs (AMD EPYC).", "Our DFT code, r²SCAN single point with density of states, 2 runs (10 atoms, 8×8×8 k-mesh, 15×15×15 k-mesh for the density of states, spin-polarised): 8.1 to 8.3 min each on 32 vCPUs (AMD EPYC).", "Together these used 13 vCPU-hours.", "Of these, the runs added for the analysis of the shells (methods run: r²SCAN) used 6.8 vCPU-hours.", "Of these, the runs added for the analysis of the Fermi level (methods run: r²SCAN) used 6.3 vCPU-hours.", "A calculation may also rest on runs that weren't added for it."]}}